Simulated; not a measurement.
{"formula": "TiNiRuZn", "space_group": "Pmmm", "property": "relaxed structure and formation energy", "method": {"name": "r²SCAN", "program": "dft", "known_error": "On alloys and other crystals with few anions or none in our tests, it missed measured formation enthalpies by 0.05 eV per atom and volumes by 1.5% on average. Its competing phases and elements may have used any of our builds. Put on one zero, their energies agreed within 0.13 meV per atom in nine of ten, but about one magnetic run in fifty ended in another state."}, "notes": ["A learned potential took the relaxation's first steps, and DFT finished it. No distortion of lower symmetry was looked for, except any that an order of spins or orbitals brings, so the crystal may be unstable against one.", "The hull is built from a list of measured and predicted phases of these elements, in the same method. Most of those were relaxed by a learned potential and then loosely by DFT, which in a few left the potential's cell as it was.", "In our tests the cohesive energies of 22 transition metals missed by 0.4 eV per atom on average, and a compound carries its elements' errors in proportion.", "The states at the Fermi level are averaged over about 0.1 eV.", "Our list of phases has no other structure of this formula, so none was compared."], "structure": {"cell": {"a": 3.205, "b": 3.924, "c": 4.135}, "sites": [["Ti", "1a", 0, 0, 0], ["Ni", "1d", 0.5, 0, 0.5], ["Ru", "1f", 0.5, 0.5, 0], ["Zn", "1g", 0, 0.5, 0.5]], "relaxed_in": "r²SCAN", "before_relaxation": {"source": "a calculated one from the Alexandria database", "space_group": "Pmmm", "cell": {"a": 3.258, "b": 3.951, "c": 4.167}, "sites": [["Ti", "1a", 0, 0, 0], ["Ni", "1d", 0.5, 0, 0.5], ["Ru", "1f", 0.5, 0.5, 0], ["Zn", "1g", 0, 0.5, 0.5]]}}, "values": {"formation_energy_eV_per_atom": -0.468, "energy_above_hull_meV_per_atom": 78, "cohesive_energy_eV_per_atom": 4.74, "band_gap_eV": 0.0, "states_at_fermi_level_per_eV_per_atom": 0.19, "unenhanced_sommerfeld_coefficient_mJ_per_K2_per_mol_of_atoms": 0.46, "density_g_per_cm3": 8.72, "volume_Å3_per_atom": 13.0, "magnetic_order": "none", "dimensions_of_bonding": 3, "is_polar": false, "nearest_neighbours_Å": {"Ni–Zn": 2.53, "Ti–Ru": 2.53}, "neighbours": {"Ti": "4 Ru at 2.53 Å, 4 Ni at 2.62 Å, 4 Zn at 2.85 Å and 2 Ti at 3.21 Å", "Ni": "4 Zn at 2.53 Å, 4 Ti at 2.62 Å and 4 Ru at 2.85 Å", "Ru": "4 Ti at 2.53 Å, 4 Zn at 2.62 Å, 4 Ni at 2.85 Å and 2 Ru at 3.21 Å", "Zn": "4 Ni at 2.53 Å, 4 Ru at 2.62 Å and 4 Ti at 2.85 Å"}, "shortest_distances_of_other_pairs_Å": {"Ni–Ni": 3.21, "Zn–Zn": 3.21}, "lowest_mixture_of_other_formulas": [{"formula": "NiZn", "space_group": "P4/mmm", "share_of_atoms": 0.5, "formation_energy_eV_per_atom": -0.254, "structure_is_from": "the Materials Project"}, {"formula": "TiRu", "space_group": "Pm-3m", "share_of_atoms": 0.5, "formation_energy_eV_per_atom": -0.839, "structure_is_from": "the Materials Project"}], "energy_above_that_mixture_meV_per_atom": 78}, "notes_on_the_results": {"notes": ["The formation energy is relative to ω-Ti (lower in r²SCAN than its usual form), ferromagnetic fcc Ni, hcp Ru and hcp Zn.", "No lower state came from starting with parallel spins.", "Its electrons could fill whole bands, but these overlap the next by at least 0.72 eV."]}, "run_times": {"relaxation_and_ground_state": ["The learned potential PET-OMat, first guess at the structure, which DFT may not use (4 atoms): 7 s on 4 vCPUs (Intel Xeon).", "r²SCAN single point, 4 runs (4 atoms): from 4 s (576 k-points, light settings) to 7 s (576 k-points, spin-polarised, light settings) on 4 vCPUs (AMD EPYC), summing to 22 s.", "r²SCAN relaxation (4 atoms, 756 k-points, 6 steps): 21 s on 4 vCPUs (Intel Xeon).", "r²SCAN relaxation (4 atoms, 3,960 k-points, 6 steps): 12 s on 16 vCPUs (AMD EPYC).", "r²SCAN single point with band energies (4 atoms, 864 k-points, bands at 654 k-points): 9 s on 4 vCPUs (AMD EPYC).", "Together these used 7.1 vCPU-minutes."]}}